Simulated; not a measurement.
{"formula": "MoMnPd4", "space_group": "P4/mmm", "property": "relaxed structure and formation energy", "method": {"name": "r²SCAN", "program": "dft", "known_error": "On magnetic metals in our tests, it missed measured formation enthalpies by 0.08 eV per atom and volumes by 2% on average. Its competing phases and elements may have used any of our builds. Put on one zero, their energies agreed within 0.13 meV per atom in nine of ten, but about one magnetic run in fifty ended in another state."}, "notes": ["A learned potential took the relaxation's first steps, and DFT finished it. No distortion of lower symmetry was looked for, except any that an order of spins or orbitals brings, so the crystal may be unstable against one.", "The hull is built from a list of measured and predicted phases of these elements, in the same method. Most of those were relaxed by a learned potential and then loosely by DFT, which in a few left the potential's cell as it was.", "In our tests the cohesive energies of 22 transition metals missed by 0.4 eV per atom on average, and a compound carries its elements' errors in proportion.", "The states at the Fermi level are averaged over about 0.1 eV.", "A label such as Pd1 counts that element's sites, in the structure's order.", "The formation energy is relative to bcc Mo, antiferromagnetic δ-Mn (lower in r²SCAN than its usual form) and fcc Pd (ferromagnetic in r²SCAN, unlike the real metal; the moments lower that metal by about 10 meV per Pd atom).", "Our list of phases has no other structure of this formula, so none was compared.", "r²SCAN can give a metal moments that are too large, or that the real one lacks, and can choose the wrong order."], "values": {"formation_energy_eV_per_atom": -0.251, "energy_above_hull_meV_per_atom": 16, "cohesive_energy_eV_per_atom": 4.46, "band_gap_eV": 0.0, "states_at_fermi_level_per_eV_per_atom": 0.43, "unenhanced_sommerfeld_coefficient_mJ_per_K2_per_mol_of_atoms": 1.02, "density_g_per_cm3": 10.78, "volume_Å3_per_atom": 14.81, "magnetic_order": "antiferromagnetic", "kind_of_order_is_decided_in_this_method": true, "net_moment_μB_per_formula_unit": 0.0, "dimensions_of_bonding": 3, "is_polar": false, "nearest_neighbours_Å": {"Mn–Pd": 2.68, "Mo–Pd": 2.74}, "neighbours": {"Mo": "8 Pd at 2.74 Å and 4 Mo at 2.77 Å [cuboctahedron]", "Mn": "8 Pd at 2.68 Å and 4 Mn at 2.77 Å [cuboctahedron]", "Pd1": "4 Mn at 2.68 Å and 8 Pd (4 at 2.77 and 4 at 2.83 Å) [cuboctahedron]", "Pd2": "4 Mo at 2.74 Å and 8 Pd (4 at 2.77 and 4 at 2.83 Å) [cuboctahedron]"}, "lowest_mixture_of_other_formulas": [{"formula": "MnPd2", "space_group": "Pnma", "share_of_atoms": 0.5, "formation_energy_eV_per_atom": -0.454, "structure_is_from": "the Materials Project"}, {"formula": "MoPd2", "space_group": "Immm", "share_of_atoms": 0.5, "formation_energy_eV_per_atom": -0.079, "structure_is_from": "the Materials Project"}], "energy_above_that_mixture_meV_per_atom": 16}, "structure": {"cell": {"a": 2.772, "c": 11.565}, "sites": [["Mo", "1a", 0, 0, 0], ["Mn", "1d", 0.5, 0.5, 0.5], ["Pd", "2g", 0, 0, 0.3425], ["Pd", "2h", 0.5, 0.5, 0.1655]], "relaxed_in": "r²SCAN", "before_relaxation": {"source": "a calculated one from the Alexandria database", "space_group": "P4/mmm", "cell": {"a": 2.807, "c": 11.579}, "sites": [["Mo", "1a", 0, 0, 0], ["Mn", "1d", 0.5, 0.5, 0.5], ["Pd", "2g", 0, 0, 0.3441], ["Pd", "2h", 0.5, 0.5, 0.1656]]}}, "run_times": {"relaxation_and_ground_state": ["The learned potential PET-OMat, first guess at the structure, which DFT may not use (6 atoms): 9 s on 4 vCPUs (AMD EPYC).", "r²SCAN single point, 11 runs (spin-polarised): from 8 s (6 atoms, 324 k-points, light settings) to 29 s (12 atoms, 200 k-points, light settings) on 4 vCPUs (AMD EPYC), summing to 3.1 min.", "r²SCAN single point, 3 runs (spin-polarised): from 18 s (12 atoms, 675 k-points) to 22 s (24 atoms, 128 k-points, light settings) on 16 vCPUs (AMD EPYC), summing to 59 s.", "r²SCAN relaxation, 4 runs (spin-polarised): from 11 s (6 atoms, 400 k-points, 6 steps) to 35 s (12 atoms, 675 k-points, 4 steps) on 16 vCPUs (AMD EPYC), summing to 76 s.", "r²SCAN single point with band energies (12 atoms, 675 k-points, bands at 119 k-points, spin-polarised): 29 s on 16 vCPUs (AMD EPYC).", "Together these used 57 vCPU-minutes."]}}